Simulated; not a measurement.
{"formula": "Np2AuSb4", "space_group": "P-4m2", "property": "Mössbauer parameters", "of": {"nucleus": "197Au"}, "method": {"name": "r²SCAN+rVV10", "program": "dft", "known_error": "Those of linear gold(I) were 11 to 38% too small, and those of square-planar gold(III) up to 1.9 mm/s off, most of all where the measured one is near zero. These runs use the DFT code's usual PAW data, as the ground state did."}, "notes": ["The hyperfine field rests on the calculated magnetic order, leaves out its orbital and dipolar parts, which can be as large, and isn't given as a value. It has hardly been tested at this nucleus, and may be several times off.", "Spin–orbit coupling is left out, which can move the gradients at and beside Np, Au and Sb. In our tests it moved some heavy elements' by next to nothing, and Bi's in Bi₂Se₃ by over half.", "The gradients are those of the magnetic state, whose order, uneven filling of the orbitals or slight distortion can give a site a gradient or an asymmetry that the structure's symmetry forbids.", "The line was fitted to shifts from −1.47 to +2.45 mm/s, so one outside that range may be further off.", "The remaining notes are on the crystal's structure and ground state.", "A partly filled 5f shell has several states in r²SCAN, and a calculation can end in one that is up to 0.1 eV per atom above the lowest, with another gap and another ranking of the magnetic orders. In our tests, r²SCAN's volumes for metals with moments on uranium, plutonium or americium ran from 6% too small to 15% too large.", "The ground state's moments on neptunium are the spins alone, without the orbital moments that spin–orbit coupling brings. The real moments on neptunium, and their order, may be quite different, and in many such metals they vanish.", "DFT can miss strong correlation in the 5f bands of neptunium, so the real states at the Fermi level may be quite different.", "r²SCAN+rVV10 can give a metal moments that are too large, or that the real one lacks, and can choose the wrong order."], "caution": "The crystal's structure or ground state is in some doubt; see the notes after the results.", "structure": {"cell": {"a": 4.393, "c": 9.728}, "sites": [["Np", "2g", 0, 0.5, 0.2438], ["Au", "1a", 0, 0, 0], ["Sb", "1c", 0.5, 0.5, 0.5], ["Sb", "1d", 0, 0, 0.5], ["Sb", "2g", 0, 0.5, 0.8359]], "relaxed_in": "r²SCAN+rVV10", "starting_structure": "a calculated one from the Alexandria database"}, "values": {"sites": {"Au": {"isomer_shift_mm_per_s": null, "quadrupole_splitting_mm_per_s": -0.04, "Vzz_1e21_V_per_m2": -0.37, "asymmetry": 0, "Vzz_axis": "along c", "contact_hyperfine_field_T": null}}}, "ground_state": {"method": "r²SCAN+rVV10", "program": "dft", "energy_above_hull_meV_per_atom": 0, "magnetic_order": "antiferromagnetic", "kind_of_order_is_decided_in_this_method": false}, "notes_on_the_results": {"notes": ["The parameters are for atoms at rest. Velocities are for the γ ray of 77.3 keV. The splitting has the sign of eQVzz, for the ground level's tabulated quadrupole moment Q of +547 mb (Stone, IAEA, INDC(NDS)-0833, 2021).", "At Au the isomer shift comes out as +3.07 mm/s.", "At Au, a coarser mesh of k-points changes the quadrupole splitting by 0.01 mm/s.", "At Au the calculation gives a contact hyperfine field of zero.", "By Löwdin's projections in the DFT code, Au's d orbitals hold 9.58 electrons, and dxy + dx²−y² − (dxz + dyz)/2 − dz² is +0.03, with z along the axis of Vzz. These counts move charge from anions to cations, so they compare only between sites with like neighbours, and to about 0.03 electron. A positive imbalance makes Vzz more positive, but uneven p orbitals, which aren't counted, often outweigh it.", "The isomer shift is against a source in Pt, from the density at the nucleus by a straight line that is fitted to the measured shifts of 12 sites. It misses those by nearly a fifth of their range, so the shift isn't given as a value.", "The remaining notes are on the crystal's structure and ground state.", "The magnetic order is undecided, since the lowest states are too close to rank with confidence."]}, "run_times": {"this_property": ["r²SCAN+rVV10 single point with electric field gradients (7 atoms, 2,028 k-points, spin-polarised): 2.2 min on 16 vCPUs (Intel Xeon).", "r²SCAN+rVV10 single point with electric field gradients on a coarser k-mesh as a check (7 atoms, 968 k-points, spin-polarised): 3.7 min on 4 vCPUs (Intel Xeon).", "r²SCAN+rVV10 single point (7 atoms, 486 k-points, spin-polarised): 39 s on 16 vCPUs (AMD EPYC).", "Together these used 60 vCPU-minutes."]}}